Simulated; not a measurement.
{"formula": "Be3Mn4Ge3O12S", "space_group": "P-43n", "property": "electric field gradients and quadrupole couplings", "method": {"name": "r²SCAN+U (U = 1.7 eV on Mn)", "program": "dft", "known_error": "In our tests on 74 crystals, none a known magnet or with a U, 83 quadrupole couplings lay typically 10% from the measured ones, but small ones can be far off, and in four salts with nearly degenerate d orbitals Fe's Mössbauer splittings were mostly 1.6 to 3 times too large."}, "notes": ["The gradients are for atoms at rest. Vzz is the tensor's principal value of largest size. A coupling is the size of eQVzz/h, for the isotope's tabulated quadrupole moment Q (Stone, IAEA, INDC(NDS)-0833, 2021).", "The gradients are those of the magnetic state, whose order, uneven filling of the orbitals or slight distortion can give a site a gradient or an asymmetry that the structure's symmetry forbids. Where it makes a site's atoms differ, the largest is given. An NQR line leaves out the hyperfine field of that order, which would split it.", "The remaining notes are on the crystal's structure and ground state.", "In our tests on oxides, the gap in r²SCAN with a U missed measured ones by 0.5 eV on average, and was about as often too wide as too narrow.", "r²SCAN+U can choose the wrong magnetic order, or give one to a crystal that really has none."], "structure": {"cell": {"a": 8.458}, "sites": [["Be", "6c", 0.25, 0.5, 0], ["Mn", "8e", 0.1676, 0.1676, 0.1676], ["Ge", "6d", 0.25, 0, 0.5], ["O", "24i", 0.0916, 0.3545, 0.6346], ["S", "2a", 0, 0, 0]], "relaxed_in": "r²SCAN+U (U = 1.7 eV on Mn)", "starting_structure": "a calculated one from the Materials Project"}, "values": {"sites": {"Be": {"Vzz_1e21_V_per_m2": 0.024, "asymmetry": 0.0, "isotope": "9Be", "quadrupole_coupling_size_MHz": 0.03, "highest_NQR_line_MHz": 0.015}, "Mn": {"Vzz_1e21_V_per_m2": -1.56, "asymmetry": 0.0, "Vzz_axis": "along ⟨111⟩", "isotope": "55Mn", "quadrupole_coupling_size_MHz": 12.5, "highest_NQR_line_MHz": 3.74}, "Ge": {"Vzz_1e21_V_per_m2": 0.52, "asymmetry": 0.0, "isotope": "73Ge", "quadrupole_coupling_size_MHz": 2.45, "highest_NQR_line_MHz": 0.408}, "O": {"Vzz_1e21_V_per_m2": 8.29, "asymmetry": 0.69, "isotope": "17O", "quadrupole_coupling_size_MHz": 5.13, "highest_NQR_line_MHz": 1.43}, "S": {"Vzz_1e21_V_per_m2": 0.115, "asymmetry": 0.01, "isotope": "33S", "quadrupole_coupling_size_MHz": 0.193, "highest_NQR_line_MHz": 0.097}}}, "ground_state": {"method": "r²SCAN+U", "program": "dft", "energy_above_hull_meV_per_atom": 0, "magnetic_order": "antiferromagnetic"}, "notes_on_the_results": {"notes": ["Among the atoms of Mn, Vzz lies along 4 different directions.", "By Löwdin's projections, Mn's d orbitals hold 5.23 electrons, and dxy + dx²−y² − (dxz + dyz)/2 − dz² is −0.04, with z along the axis of Vzz. These counts move charge from anions to cations, so they compare only between sites with like neighbours, and to about 0.03 electron. A positive imbalance makes Vzz more positive, but uneven p orbitals, which aren't counted, often outweigh it."]}, "run_times": {"this_property": ["r²SCAN+U single point with electric field gradients (46 atoms, 5×5×5 k-mesh, spin-polarised): 80 s on 16 vCPUs (AMD EPYC).", "r²SCAN+U single point (46 atoms, 5×5×5 k-mesh, spin-polarised): 2.2 min on 16 vCPUs (AMD EPYC).", "Together these used 57 vCPU-minutes."]}}